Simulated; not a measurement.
{"formula": "HgSe", "space_group": "F-43m", "property": "sound speeds, the Debye temperature, and rough estimates of the thermal conductivity", "method": {"name": "Christoffel's equation for sound, starting from the crystal as relaxed in rVV10", "program": "VASP 6.6.1", "run_in": "rVV10", "by_quantity": ["Debye temperature, longitudinal speed of sound, transverse speed of sound: rVV10, from the elastic constants"], "in_general": "The elastic constants, from strained cells in the ground state's own method, give the speeds and the Debye temperature. Cahill's model gives the conductivity of a glass, and Slack's formula a rough one for the crystal, with no scattering calculated and the anharmonicity guessed from Poisson's ratio. In our test on 51 measured crystals, with r²SCAN's elastic constants, Slack's was typically off by a factor of 2.6, either way. The ground state's own program gives the stresses. Our own scripts fit the elastic constants to them, and apply the published formulas."}, "structure": {"cell": {"a": 6.292}, "sites": [["Hg", "4a", 0, 0, 0], ["Se", "4c", 0.25, 0.25, 0.25]], "relaxed_in": "rVV10", "starting_structure": "a measured one from the Crystallography Open Database"}, "values": {"longitudinal_sound_speed_of_a_polycrystal_in_km/s": 2.79, "shear_sound_speed_of_a_polycrystal_in_km/s": 1.2, "Debye_mean_of_the_sound_speeds_in_km/s": 1.33, "highest_sound_speed_in_any_direction_in_km/s": 2.99, "lowest_sound_speed_in_any_direction_in_km/s": 0.84, "acoustic_impedance_of_a_polycrystal_in_MRayl": 20.8, "Debye_temperature_from_the_elastic_constants_in_K": 126, "least_lattice_thermal_conductivity_at_300_K_by_Cahill's_model_in_W/(m_K)": 0.29, "lattice_thermal_conductivity_at_300_K_by_Slack's_formula_in_W/(m_K)": null}, "notes_on_the_results": {"notes": ["Sound, from the elastic constants by VASP's rVV10: in a polycrystal 2.79 km/s lengthwise and 1.20 in shear, from a bulk modulus of 43.7 GPa, a shear modulus of 10.7 GPa and a density of 7.46 g/cm³. Its acoustic impedance is 20.8 MRayl.", "The three waves' speeds in km/s are 2.61, 1.52 and 1.52 along a. Over all directions they range from 0.84 to 2.99.", "Debye temperature: 126 K, from a mean speed of 1.33 km/s, which is over the single crystal's directions and weights the slowest waves most.", "Cahill's model gives 0.29 W/(m K) at 300 K for the conductivity that its lattice would have as a glass, which is roughly the least that it could have.", "In rVV10 it is a metal, whose electrons carry and scatter heat, so Slack's estimate is left out."]}, "run_times": {"this_calculation": ["The learned potential PET-OMat, finite-difference Hessian to precondition DFT's relaxation, 2 runs (2 atoms): 10 s each on 4 vCPUs (AMD EPYC).", "VASP, rVV10 relaxation in a fixed cell for the elastic constants, 2 runs (2 atoms, 18×18×18 k-mesh): 4.8 min (3 steps) and 5.7 min (2 steps) on 16 vCPUs (AMD EPYC).", "Together these used 2.8 vCPU-hours."]}}